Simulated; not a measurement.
{"formula": "ScTi2Sb", "space_group": "Cmcm", "property": "magnetic moments under pressure", "method": {"name": "r²SCAN, from cells of slightly less and more volume with the shape and atoms relaxed, at 0 K", "program": "dft", "known_error": "In our tests of r²SCAN on three strongly magnetic metals, the net moment's fall with pressure was within 12% of the measured one in two of them, but three times too small in YFe₂, and in 29 crystals whose d ln m/d ln V was 1 or more, another meta-GGA found no magnetic order in half, and typically differed by a factor of two in the rest."}, "notes": ["The values leave out spin–orbit coupling."], "caution": "The crystal's structure or ground state is in some doubt; see the notes after the results.", "structure": {"cell": {"a": 4.032, "b": 19.91, "c": 4.028}, "sites": [["Sc", "4c", 0, 0.1926, 0.25], ["Ti", "4c", 0, 0.5517, 0.25], ["Ti", "4c", 0, 0.9476, 0.25], ["Sb", "4c", 0, 0.3402, 0.25]], "relaxed_in": "r²SCAN", "starting_structure": "a guess, made by putting other elements into another crystal's structure, and relaxing or resizing it with learned potentials"}, "values": {"log_moment_slope_with_log_volume": 2.46, "hydrostatic_bulk_modulus_GPa": 96.5}, "ground_state": {"method": "r²SCAN", "program": "dft", "energy_above_hull_meV_per_atom": 0, "magnetic_order": "antiferromagnetic", "kind_of_order_is_decided_in_this_method": false}, "notes_on_the_results": {"notes": ["With 2% less and more volume (steps of 0.02 in ln V), and the shape and atoms relaxed, in the same magnetic order, the pressure changes by +2.01 and −1.85 GPa, which is a bulk modulus of 96.5 GPa. Each 1% of volume changes a by 0.33%, b by 0.30% and c by 0.36%.", "The integral of the spin density's size, which is 0.34 μB per atom, changes by −4.86% when squeezed and by +5.00% when stretched, so d ln m/d ln V is 2.46.", "The remaining notes are on the crystal's structure and ground state.", "The magnetic order is undecided, since the lowest states are too close to rank with confidence. DFT often gives a metal weak moments that the real one lacks, so this one's may not be real."]}, "run_times": {"this_property": ["r²SCAN relaxation in a fixed cell, 6 runs (8 atoms, 560 k-points, spin-polarised): from 25 s (1 step) to 1.7 min (4 steps) on 16 vCPUs, summing to 6.4 min."]}}